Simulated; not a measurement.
{"material": "amorphous Zr₀.₉Be₀.₁O₁.₉ on GaN", "family": "amorphous insulators on GaN and silicon carbide", "design": {"channel": "GaN", "host": "Zr", "guest": "Be", "share": 0.1, "nitrogen": 0}, "what": "one cell of amorphous Zr₀.₉Be₀.₁O₁.₉", "formula": "Be4Zr32O68", "method": "Quenched from the melt with the learned potential PET-MAD, which also gave the vibrations, and relaxed with its cell in r²SCAN (our DFT code). The gap with vibrations is from one snapshot, so its difference from the gap at rest is noisy. A gap is at Γ. It passes over one filled level for every 20 anions, and up to as many empty ones that are spread over fewer than ten atoms. The optical permittivity is from r²SCAN in VASP.", "check_against_measurements": {"summary": "Barriers for holes were compared with 18 photoemission values from three groups, mostly of simple oxides on GaN. A change of insulator within one group's values was 0.63 eV off, against 1.03 eV for predicting no change, but among the metal oxides alone it was hardly better than predicting no change. Barriers for electrons failed the same check (1.6 eV off, no better than no change), and oxynitrides, the interface's own dipole and the other properties are unchecked.", "properties": {"barrier for holes": {"bar": "missed, with an error in a change of 0.63 eV, where 0.5 was allowed and predicting no change gives 1.03", "least_change_taken_as_resolved": "0.65 eV"}}, "failed": {"barrier for electrons": "an error in a change of 1.63 eV, against a bar of 0.50 and 1.60 for predicting no change"}}, "known_limit": "Against 12 measured cases on GaN and SiC, ten of this method's conduction edges were within about 0.8 eV, as often high as low. MgO's was about 3 eV too low, and that of an oxide of Al and Ti 1.5 eV too high. So a change in the barrier for electrons between insulators was no better than predicting none.", "caveats": ["By our own rule, a cell is partly crystallised if its cations' strongest Bragg peak is over half a perfect crystal's. Glassy ones have 0.15 to 0.4 of it, and some lie between.", "The hybrid's gaps of these glasses can miss those of real films by about 2 eV either way. Silica's is 9.9 eV against a measured 8.9 (Afanas'ev and Stesmans, 2000), and MgO's barriers on GaN are 2.3 eV for holes and 0.1 for electrons, against a measured 1.2 and 2.8 (Supardan and colleagues, 2019)."], "quench_ps": 14.4, "partly_crystallised": false, "density_g_cm3": 5.23, "optical_permittivity_zz": 4.434, "gap_ev": {"r2scan": 4.136, "hse06": 5.213, "dielectric_dependent_pbe0": 5.748, "dielectric_dependent_pbe0_with_vibrations": 5.529}, "cations": {"Be": {"anions_around": 3.75, "median_bond_angstrom": 1.629}, "Zr": {"anions_around": 6.594, "median_bond_angstrom": 2.144}}, "largest_force_left_ev_angstrom": 0.059, "structure_from_learned_potential": {"lattice_angstrom": [[10.901, 0.0, 0.0], [0.0, 10.901, 0.0], [0.0, 0.0, 10.901]], "sites_fractional": [["O", 0.7761, 0.9339, 0.7287], ["Zr", 0.4978, 0.1409, 0.8219], ["Zr", 0.4959, 0.532, 0.5992], ["O", 0.3781, 0.8759, 0.5879], ["Zr", 0.054, 0.0218, 0.0643], ["O", 0.331, 0.2411, 0.8027], ["O", 0.533, 0.4223, 0.7579], ["Zr", 0.1479, 0.2645, 0.8491], ["O", 0.0511, 0.499, 0.2589], ["O", 0.2018, 0.6604, 0.4963], ["Zr", 0.2171, 0.9733, 0.6559], ["O", 0.9926, 0.4625, 0.5174], ["O", 0.0663, 0.1675, 0.4614], ["O", 0.6063, 0.6257, 0.1408], ["Zr", 0.3458, 0.9274, 0.1481], ["Zr", 0.1206, 0.3672, 0.1323], ["O", 0.2679, 0.7591, 0.2437], ["O", 0.7811, 0.6989, 0.8752], ["Zr", 0.9371, 0.1302, 0.3332], ["O", 0.6795, 0.2119, 0.7697], ["O", 0.7202, 0.4373, 0.2369], ["Zr", 0.9363, 0.0428, 0.7587], ["O", 0.4463, 0.5309, 0.2817], ["O", 0.4987, 0.2723, 0.9663], ["O", 0.4932, 0.8174, 0.1736], ["O", 0.5117, 0.1513, 0.6341], ["O", 0.5636, 0.3902, 0.4845], ["O", 0.4749, 0.3154, 0.1881], ["O", 0.8449, 0.2765, 0.424], ["O", 0.2167, 0.4686, 0.7969], ["Zr", 0.918, 0.5892, 0.9579], ["Zr", 0.4038, 0.6413, 0.1281], ["Zr", 0.8715, 0.8357, 0.2326], ["O", 0.9042, 0.6502, 0.1339], ["O", 0.7065, 0.7616, 0.2978], ["O", 0.4364, 0.1819, 0.3742], ["O", 0.7942, 0.3681, 0.6382], ["Zr", 0.1646, 0.4984, 0.6158], ["O", 0.1077, 0.0677, 0.2462], ["Zr", 0.6126, 0.6047, 0.8467], ["O", 0.8918, 0.997, 0.9356], ["O", 0.2322, 0.5506, 0.1202], ["O", 0.7792, 0.5457, 0.4375], ["O", 0.3865, 0.9878, 0.8005], ["O", 0.8893, 0.9463, 0.3937], ["Zr", 0.618, 0.3993, 0.0865], ["Be", 0.4885, 0.1679, 0.2336], ["O", 0.345, 0.7668, 0.9986], ["Zr", 0.6676, 0.2429, 0.5726], ["Zr", 0.9624, 0.2791, 0.5853], ["Zr", 0.0983, 0.6703, 0.1849], ["O", 0.8563, 0.1177, 0.6023], ["Zr", 0.3997, 0.3713, 0.3642], ["Zr", 0.0398, 0.7775, 0.5155], ["O", 0.2938, 0.1007, 0.5471], ["Zr", 0.7233, 0.0879, 0.079], ["O", 0.4933, 0.6608, 0.4642], ["O", 0.208, 0.8002, 0.7523], ["Zr", 0.482, 0.0263, 0.4963], ["Zr", 0.7648, 0.9313, 0.5391], ["O", 0.6658, 0.0939, 0.4667], ["O", 0.6192, 0.1166, 0.2116], ["O", 0.7468, 0.2643, 0.0207], ["O", 0.4789, 0.5217, 0.9889], ["Zr", 0.2353, 0.1231, 0.3727], ["Zr", 0.329, 0.7796, 0.4353], ["O", 0.0296, 0.8448, 0.1337], ["O", 0.1735, 0.8994, 0.4749], ["Be", 0.632, 0.7774, 0.1639], ["O", 0.5657, 0.7848, 0.8688], ["O", 0.1267, 0.3187, 0.6545], ["Zr", 0.7962, 0.3357, 0.8391], ["Zr", 0.8904, 0.4338, 0.3261], ["O", 0.015, 0.432, 0.9984], ["Be", 0.0989, 0.7162, 0.7879], ["Zr", 0.381, 0.4163, 0.8664], ["Zr", 0.7273, 0.8737, 0.8962], ["O", 0.275, 0.3274, 0.0162], ["O", 0.0803, 0.2, 0.0136], ["O", 0.2168, 0.9652, 0.026], ["O", 0.0235, 0.9225, 0.6493], ["Zr", 0.3783, 0.8037, 0.8258], ["O", 0.8532, 0.7542, 0.5581], ["O", 0.2365, 0.3031, 0.3053], ["Zr", 0.8498, 0.573, 0.6187], ["O", 0.4258, 0.6273, 0.7538], ["O", 0.9665, 0.2846, 0.226], ["O", 0.0543, 0.693, 0.9165], ["O", 0.9494, 0.2384, 0.7908], ["Be", 0.3911, 0.2484, 0.0728], ["O", 0.8942, 0.4949, 0.7867], ["O", 0.0415, 0.6477, 0.6686], ["O", 0.5986, 0.8824, 0.5162], ["O", 0.1259, 0.0855, 0.7848], ["O", 0.8787, 0.0356, 0.1758], ["O", 0.0012, 0.7298, 0.3407], ["O", 0.6674, 0.5987, 0.6688], ["Zr", 0.6318, 0.5969, 0.3319], ["O", 0.3843, 0.1125, 0.1409], ["O", 0.3626, 0.9601, 0.3453], ["O", 0.719, 0.48, 0.945], ["O", 0.3311, 0.4523, 0.5349], ["O", 0.6151, 0.0294, 0.9342], ["O", 0.7301, 0.8661, 0.0901]]}, "structure_after_r2scan": {"lattice_angstrom": [[10.825, 0.096, -0.016], [0.096, 10.892, 0.297], [-0.016, 0.297, 10.896]], "sites_fractional": [["O", 0.7854, 0.9299, 0.7429], ["Zr", 0.4924, 0.14, 0.815], ["Zr", 0.5069, 0.5293, 0.5988], ["O", 0.3715, 0.8644, 0.594], ["Zr", 0.0481, 0.017, 0.0702], ["O", 0.3314, 0.248, 0.8052], ["O", 0.5557, 0.4158, 0.7686], ["Zr", 0.141, 0.2764, 0.8543], ["O", 0.0821, 0.4981, 0.2862], ["O", 0.1974, 0.6668, 0.4957], ["Zr", 0.2051, 0.9763, 0.66], ["O", 0.9924, 0.4667, 0.5166], ["O", 0.0669, 0.1709, 0.4601], ["O", 0.6009, 0.6487, 0.1408], ["Zr", 0.3399, 0.9387, 0.1606], ["Zr", 0.1349, 0.3798, 0.1359], ["O", 0.2695, 0.7593, 0.2442], ["O", 0.7784, 0.6901, 0.8998], ["Zr", 0.9373, 0.1431, 0.3307], ["O", 0.6812, 0.1955, 0.758], ["O", 0.7141, 0.4397, 0.2324], ["Zr", 0.9325, 0.0509, 0.7671], ["O", 0.4412, 0.5358, 0.2829], ["O", 0.5011, 0.263, 0.9673], ["O", 0.4868, 0.8377, 0.1451], ["O", 0.5095, 0.1608, 0.6253], ["O", 0.5668, 0.3947, 0.4778], ["O", 0.4624, 0.3258, 0.1866], ["O", 0.8459, 0.284, 0.4158], ["O", 0.219, 0.4715, 0.792], ["Zr", 0.9234, 0.5665, 0.957], ["Zr", 0.4041, 0.6456, 0.1142], ["Zr", 0.8624, 0.8469, 0.2563], ["O", 0.921, 0.581, 0.1445], ["O", 0.6952, 0.7702, 0.3026], ["O", 0.4406, 0.1819, 0.3759], ["O", 0.7894, 0.3701, 0.6256], ["Zr", 0.1659, 0.5004, 0.6118], ["O", 0.1106, 0.0614, 0.2478], ["Zr", 0.6181, 0.5974, 0.8538], ["O", 0.8859, 0.004, 0.9452], ["O", 0.2277, 0.5541, 0.1159], ["O", 0.7825, 0.553, 0.426], ["O", 0.3833, 0.9882, 0.7908], ["O", 0.8973, 0.9521, 0.4048], ["Zr", 0.6295, 0.3589, 0.0934], ["Be", 0.4891, 0.1811, 0.237], ["O", 0.3407, 0.7395, 0.9681], ["Zr", 0.6734, 0.2369, 0.5606], ["Zr", 0.9639, 0.2831, 0.5813], ["Zr", 0.0996, 0.6695, 0.1973], ["O", 0.8522, 0.1213, 0.6005], ["Zr", 0.3975, 0.3745, 0.3671], ["Zr", 0.0374, 0.7891, 0.5168], ["O", 0.2954, 0.0977, 0.5486], ["Zr", 0.7221, 0.0802, 0.0702], ["O", 0.4947, 0.6644, 0.464], ["O", 0.2012, 0.7993, 0.7495], ["Zr", 0.4815, 0.0238, 0.5098], ["Zr", 0.7697, 0.9359, 0.5556], ["O", 0.665, 0.0864, 0.459], ["O", 0.63, 0.1696, 0.1925], ["O", 0.7627, 0.2463, 0.0006], ["O", 0.4861, 0.5151, 0.9925], ["Zr", 0.2357, 0.12, 0.3743], ["Zr", 0.3306, 0.7785, 0.4391], ["O", 0.0013, 0.8296, 0.1341], ["O", 0.1704, 0.9095, 0.4722], ["Be", 0.6248, 0.7908, 0.1658], ["O", 0.5672, 0.7803, 0.8598], ["O", 0.127, 0.3203, 0.6551], ["Zr", 0.7746, 0.3365, 0.8231], ["Zr", 0.9003, 0.453, 0.3129], ["O", 0.0417, 0.4146, 0.9738], ["Be", 0.0937, 0.7128, 0.7857], ["Zr", 0.3864, 0.4195, 0.8668], ["Zr", 0.724, 0.8651, 0.9042], ["O", 0.2786, 0.333, 0.0157], ["O", 0.0903, 0.1856, 0.0122], ["O", 0.2096, 0.9459, 0.0369], ["O", 0.0145, 0.9285, 0.6505], ["Zr", 0.3841, 0.7975, 0.8019], ["O", 0.8488, 0.7587, 0.5579], ["O", 0.2377, 0.2999, 0.3021], ["Zr", 0.8483, 0.5741, 0.6093], ["O", 0.4287, 0.6113, 0.7513], ["O", 0.9739, 0.2995, 0.2203], ["O", 0.0425, 0.6882, 0.9126], ["O", 0.9411, 0.2443, 0.7855], ["Be", 0.3921, 0.2522, 0.0727], ["O", 0.8813, 0.4953, 0.7837], ["O", 0.0389, 0.6476, 0.6665], ["O", 0.6001, 0.8882, 0.5666], ["O", 0.1194, 0.0878, 0.7836], ["O", 0.8747, 0.041, 0.1849], ["O", 0.9901, 0.7267, 0.3481], ["O", 0.6689, 0.6019, 0.6702], ["Zr", 0.6267, 0.5915, 0.3216], ["O", 0.3858, 0.1189, 0.1493], ["O", 0.372, 0.9572, 0.3541], ["O", 0.7227, 0.4656, 0.9561], ["O", 0.3357, 0.4548, 0.5348], ["O", 0.6094, 0.0242, 0.9334], ["O", 0.7302, 0.8744, 0.0974]]}, "run_times": ["r²SCAN and HSE06 on the channel's crystal in our DFT code (4 atoms): 11 s on 16 vCPUs (Intel Xeon).", "melt, quench and vibrations of the glass with PET-MAD, 6 runs (104 atoms): 882 to 2,017 s each on 4 vCPUs (AMD EPYC, Intel Xeon).", "r²SCAN relaxation of the glass in our DFT code, 6 runs (104 atoms): 118 to 495 s each on 16 vCPUs (AMD EPYC, Intel Xeon).", "levels of the glass in our DFT code, once with HSE06 and twice with dielectric-dependent PBE0, 6 runs (104 atoms): 211 to 685 s each on 16 vCPUs (AMD EPYC, Intel Xeon).", "melt and quench of the insulator on the channel with PET-MAD, 10 runs (284 atoms): 765 to 1,782 s each on 16 vCPUs (AMD EPYC, Intel Xeon).", "r²SCAN relaxation of the stack in our DFT code, 10 runs (374 atoms): 392 to 800 s each on 16 vCPUs (AMD EPYC, Intel Xeon)."]}